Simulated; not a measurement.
{"formula": "MnIr3", "space_group": "Pm-3m", "property": "Mössbauer parameters", "of": {"nucleus": "193Ir"}, "method": {"name": "r²SCAN", "program": "dft", "known_error": "These runs use the DFT code's usual PAW data, as the ground state did."}, "notes": ["The hyperfine field rests on the calculated magnetic order, leaves out its orbital and dipolar parts, which can be as large, and isn't given as a value. It has hardly been tested at this nucleus, and may be several times off.", "Spin–orbit coupling is left out, which can move the gradients at and beside Ir. In our tests it moved some heavy elements' by next to nothing, and Bi's in Bi₂Se₃ by over half.", "The gradients are those of the magnetic state, whose order, uneven filling of the orbitals or slight distortion can give a site a gradient or an asymmetry that the structure's symmetry forbids.", "A range runs over a site's atoms, which the magnetic state makes differ.", "The remaining notes are on the crystal's structure and ground state.", "r²SCAN can give a metal moments that are too large, or that the real one lacks, and can choose the wrong order."], "caution": "The crystal's structure or ground state is in some doubt; see the notes after the results.", "values": {"sites": {"Ir": {"isomer_shift_mm_per_s": {"from": 0.44, "to": 0.46}, "quadrupole_splitting_mm_per_s": {"from": -0.93, "to": -0.4}, "Vzz_1e21_V_per_m2": {"from": -6.01, "to": -2.57}, "asymmetry": {"from": 0.0, "to": 0.25}, "Vzz_axis": "along ⟨100⟩", "contact_hyperfine_field_T": null}}}, "structure": {"cell": {"a": 3.819}, "sites": [["Mn", "1a", 0, 0, 0], ["Ir", "3c", 0, 0.5, 0.5]], "relaxed_in": "r²SCAN", "starting_structure": "a calculated one from the Open Quantum Materials Database"}, "ground_state": {"method": "r²SCAN", "program": "dft", "energy_above_hull_meV_per_atom": 29, "magnetic_order": "antiferromagnetic"}, "notes_on_the_results": {"notes": ["The parameters are for atoms at rest. Velocities are for the γ ray of 73 keV. The splitting has the sign of eQVzz, for the ground level's tabulated quadrupole moment Q of +751 mb (Stone, IAEA, INDC(NDS)-0833, 2021).", "At Ir the calculation gives a contact hyperfine field of size 0.0 to 42.6 T.", "By Löwdin's projections in the DFT code, Ir's d orbitals hold 7.95 electrons, and dxy + dx²−y² − (dxz + dyz)/2 − dz² is +0.10, with z along the axis of Vzz. These counts move charge from anions to cations, so they compare only between sites with like neighbours, and to about 0.03 electron. A positive imbalance makes Vzz more positive, but uneven p orbitals, which aren't counted, often outweigh it.", "The isomer shift is against Ir metal, from the density at the nucleus by a straight line that is fitted to the measured shifts of 7 sites. So few sites make the known error itself unsure, and five of them are complex ions, which we calculated in salts of our own choice.", "The remaining notes are on the crystal's structure and ground state.", "Another structure of this formula, one built by analogy with a form of FeIr₃, in space group I4/mmm, lies 13 meV per atom below the crystal.", "In its magnetic order, a distortion strains the crystal by up to 0.6%, which is averaged out in the structure that is given."]}, "run_times": {"this_property": ["r²SCAN single point with electric field gradients (8 atoms, 3,388 k-points, spin-polarised): 34 s on 16 vCPUs (Intel Xeon).", "r²SCAN single point with electric field gradients on a coarser k-mesh as a check (8 atoms, 1,690 k-points, spin-polarised): 3.4 min on 4 vCPUs (Intel Xeon).", "r²SCAN single point (8 atoms, 810 k-points, spin-polarised): 32 s on 4 vCPUs (AMD EPYC).", "Together these used 25 vCPU-minutes."]}}